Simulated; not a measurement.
{"formula": "Ni2AuSi4", "space_group": "R-3m", "property": "Bader charges", "method": {"name": "r²SCAN, with Bader's analysis of the density", "program": "our DFT code", "known_error": "In our tests on over 100 crystals, our DFT code's and VASP's mean charges of an element differed by 0.01 e in the median, and by about 0.3 e at most, in perchlorates, where our DFT code's match a calculation with all the electrons."}, "notes": ["Sites are numbered by element in the order of the structure's list, and are given only where an element's atoms differ by 0.05 e or more.", "A Bader charge is not an oxidation state: in a salt it's usually smaller, and in an alloy it also counts how the atoms share the space.", "Our own script averages the atoms' charges, and gives any maximum of the density on a bond between two like atoms of a non-metal or metalloid to those atoms.", "Electrons between the atoms, as in an electride, count as an atom's unless the density has a maximum there.", "The values leave out spin–orbit coupling."], "values": {"mean_charges_e": {"Ni": -0.93, "Au": -0.56, "Si": 0.61}, "charges_of_unlike_sites_e": {"Si1": 0.64, "Si2": 0.58}, "mean_basin_volumes_Å3": {"Ni": 12.9, "Au": 21.5, "Si": 12.7}}, "structure": {"cell": {"a": 3.737, "c": 24.297}, "sites": [["Ni", "6c", 0, 0, 0.1043], ["Au", "3a", 0, 0, 0], ["Si", "6c", 0, 0, 0.1983], ["Si", "6c", 0, 0, 0.4004]], "relaxed_in": "r²SCAN", "starting_structure": "a calculated one from the Alexandria database"}, "ground_state": {"method": "r²SCAN", "program": "our DFT code", "energy_above_hull_meV_per_atom": 2, "magnetic_order": "none"}, "run_times": {"this_property": ["Our DFT code, r²SCAN single point with Bader charges (7 atoms, 968 k-points): 27 s on 4 vCPUs (AMD EPYC)."]}}